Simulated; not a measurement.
{"formula": "Tl2NiFeF6", "space_group": "I4/mmm", "property": "magnetic ground state among collinear orders", "method": {"name": "r²SCAN+U (U = 2.4 eV on Ni and 2.5 eV on Fe)", "program": "dft", "known_error": "On oxides and halides with a U in our tests, it told rightly whether a magnet has a net moment or is an antiferromagnet in 158 of 184, missed measured ordered moments by 0.3 μB on average, and gave an order to 10 of 11 that really have none. Its competing phases and elements may have used any of our builds. Put on one zero, their energies agreed within 0.13 meV per atom in nine of ten, but about one magnetic run in fifty ended in another state."}, "notes": ["The moments are spins alone, and a site's is that within a sphere whose radius is about 0.4 of its atom's shortest bond.", "The values with spin–orbit coupling rest on a further run, with no atom moved and the spins started along c. All the others leave it out.", "In our tests on five chlorides and bromides, the gap in r²SCAN with a U was up to 1.5 eV too narrow. We have tested no fluoride, whose gap may be several eV too narrow."], "caution": "Some of these results are doubtful; see the notes after them.", "values": {"magnetic_order": "ferrimagnetic", "kind_of_order_is_decided_in_this_method": true, "net_moment_μB_per_formula_unit": 2.0, "magnetisation_T": 0.16, "site_moments_μB": {"Ni": -1.75, "Fe": 3.45}, "with_spin_orbit": {"sizes_of_spin_moments_μB": {"Ni": 1.74, "Fe": 3.44}, "net_spin_moment_μB_per_formula_unit": 2.0}, "without_it_on_the_same_k_points": {"sizes_of_spin_moments_μB": {"Ni": 1.75, "Fe": 3.45}, "net_spin_moment_μB_per_formula_unit": 2.0}, "list_of_orders": [{"order": "the ground state's order (spins opposed in all of the Fe–Ni pairs at 4.07 Å and all at 4.18 Å)", "energy_meV_per_magnetic_atom": -47}, {"order": "spins opposed in all of the Fe–Ni pairs at 4.07 Å and half at 4.18 Å", "energy_meV_per_magnetic_atom": -32}, {"order": "spins opposed in none of the Fe–Ni pairs at 4.07 Å and all at 4.18 Å", "energy_meV_per_magnetic_atom": -32}, {"order": "spins opposed in half of the Fe–Ni pairs at 4.07 Å and half at 4.18 Å", "energy_meV_per_magnetic_atom": -24}, {"order": "parallel spins", "energy_meV_per_magnetic_atom": 0}]}, "structure": {"cell": {"a": 5.896, "c": 8.134}, "sites": [["Tl", "4d", 0, 0.5, 0.25], ["Ni", "2a", 0, 0, 0], ["Fe", "2b", 0, 0, 0.5], ["F", "4e", 0, 0, 0.2521], ["F", "8h", 0.2431, 0.2431, 0]], "relaxed_in": "r²SCAN+U (U = 2.4 eV on Ni and 2.5 eV on Fe)", "starting_structure": "a calculated one from the Alexandria database"}, "ground_state": {"method": "r²SCAN+U", "program": "dft", "energy_above_hull_meV_per_atom": 0}, "notes_on_the_results": {"notes": ["By their coarse meshes of k-points, the list's energies can be several meV off.", "Spins are opposed in all of the Fe–Ni pairs at 4.07 Å and in all at 4.17 Å. The pairs that F bridges at over 140° are Fe–F–Ni at 4.07 Å (180°) and 4.17 Å (180°), all opposed.", "This is the lowest state found from eight collinear starts. The list's distances and energies, per Ni or Fe atom, are from rougher runs with fewer k-points, on the structure relaxed from parallel spins. With the two compared states relaxed and with the full k-points, this state lies 47 meV per Ni or Fe atom below parallel spins. The list leaves out further states, from −17.3 up.", "The electrons with a U may settle in several states, and this is the lowest that a search found in this cell."]}}